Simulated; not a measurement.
{"formula": "PbSnF6", "space_group": "R-3", "property": "spin–orbit splittings at the band edges", "method": {"name": "r²SCAN with spin–orbit coupling", "program": "dft", "known_error": "In our tests on 11 semiconductors with no atom heavier than tellurium, r²SCAN's split-off energies were typically 5% under the measured ones (in Carrier and Wei, arXiv:cond-mat/0403409), while its gaps are usually too narrow, and its spin splittings have had only one test against measurement (Sakano et al., arXiv:1205.3005)."}, "notes": ["The bands, and so the gap, were made self-consistent with spin–orbit coupling, with no atom moved.", "The crystal has an inversion, which with time reversal keeps every level twofold, so no band's spins are split.", "Coordinates of k are in the reciprocal axes of the conventional cell.", "The remaining notes are on the crystal's structure and ground state.", "Without spin–orbit coupling, the gap in r²SCAN of a halide of Tl or Pb is typically about 10% too narrow.", "With spin–orbit coupling a gap in r²SCAN is usually too narrow, so it needn't be nearer the real one than the gap without."], "caution": "The crystal's structure or ground state is in some doubt; see the notes after the results.", "structure": {"cell": {"a": 5.508, "c": 15.808}, "sites": [["Pb", "3a", 0, 0, 0], ["Sn", "3b", 0, 0, 0.5], ["F", "18f", 0.0435, 0.3753, 0.2399]], "relaxed_in": "r²SCAN", "starting_structure": "a calculated one, made by putting other elements into a structure from the Materials Project or the Crystallography Open Database and relaxing it with the learned potential PET-OMat"}, "values": {"r²SCAN_gap_without_the_coupling_eV": 5.04, "r²SCAN_gap_with_the_coupling_eV": 4.82, "valence_top_at": "zone-boundary point k = (0, 0.5, 1)", "conduction_bottom_at": "zone-boundary point k = (0, 0, 1.5)", "valence_spin_splitting_meV": 0, "valence_spin_splitting_coefficient_α_eV_Å": 0, "conduction_spin_splitting_meV": 0, "conduction_spin_splitting_coefficient_α_eV_Å": 0}, "ground_state": {"method": "r²SCAN", "program": "dft", "energy_above_hull_meV_per_atom": 16, "magnetic_order": "none"}, "notes_on_the_results": {"notes": ["Without the coupling, neither edge is a threefold level that lies clear of the other bands, so no split-off energy is given.", "The remaining notes are on the crystal's structure and ground state.", "The crystal lies 16 meV per atom above another structure of this formula, one from our own calculations in space group P-1."]}, "run_times": {"this_property": ["r²SCAN+SOC single point with band energies (8 atoms, 4×4×4 k-mesh, with a search for the band edges over many further k-points): 5 s on 16 vCPUs (AMD EPYC)."]}}